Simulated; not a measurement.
{"formula": "InPSe2S2", "space_group": "P1", "property": "effective masses", "method": {"name": "r²SCAN+rVV10 without spin–orbit coupling or phonons, as the bare bands' conductivity masses, averaged over each edge's carriers at 300 K", "program": "The DFT code and BoltzTraP2 26.3.1", "known_error": "In our tests against HSE06 with spin–orbit coupling, r²SCAN's mean masses were 8% off for the electrons of 12 semiconductors and 13% off for the holes of nine, which were mostly too light."}, "notes": ["A carrier's mass is the harmonic mean over directions.", "The distance to the next band is the least at one k-point, among the states within 0.1 eV of the edge.", "Coordinates of k are in the reciprocal axes of the conventional cell.", "The remaining notes are on the crystal's structure and ground state.", "The gap in r²SCAN+rVV10 is typically 20 to 30% too narrow, by our tests."], "values": {"electron_mass_mₑ": 1.1, "electron_masses_by_direction_mₑ": {"at 20° from the normal to the ab plane": 0.74, "at 7° from a": 1.3, "at 18° from b": 1.5}, "electron_density_of_states_mass_mₑ": 1.1, "effective_density_of_conduction_states_at_300_K_per_cm3": 3e+19, "conduction_bottom_at": "zone-boundary point k = (0, 0, 0.5)", "distance_to_the_next_conduction_band_eV": 0.56, "hole_mass_mₑ": 0.91, "hole_masses_by_direction_mₑ": {"at 24° from [011]": 0.59, "at 12° from [1−11]": 0.97, "at 22° from the normal to the bc plane": 1.7}, "hole_density_of_states_mass_mₑ": 1.3, "effective_density_of_valence_states_at_300_K_per_cm3": 3.9e+19, "valence_top_at": "zone-boundary point k = (0.5, −0.5, 0)", "distance_to_the_next_valence_band_eV": 0.42}, "structure": {"cell": {"a": 5.8, "b": 5.795, "c": 6.107, "alpha": 117.2, "beta": 117.61, "gamma": 90.2}, "sites": [["In", "1a", 0, 0, 0], ["P", "1a", 0.7652, 0.2468, 0.4999], ["Se", "1a", 0.4376, 0.8716, 0.249], ["Se", "1a", 0.6257, 0.5631, 0.7462], ["S", "1a", 0.1092, 0.1698, 0.7384], ["S", "1a", 0.8394, 0.3673, 0.2664]], "relaxed_in": "r²SCAN+rVV10", "starting_structure": "a calculated one from the Open Quantum Materials Database"}, "ground_state": {"method": "r²SCAN+rVV10", "program": "dft", "energy_above_hull_meV_per_atom": 26, "magnetic_order": "none"}, "run_times": {"this_property": ["r²SCAN+rVV10 single point with band energies, 5 runs (6 atoms, 4×4×4 k-mesh): from 9 s (bands at 320 k-points) to 13 s (bands at 285 k-points) on 16 vCPUs (AMD EPYC), summing to 57 s.", "BoltzTraP2, band interpolation and Boltzmann transport (6 atoms, 3 bands, 678 irreducible k-points): 16 s on 4 vCPUs (AMD EPYC).", "Together these used 16 vCPU-minutes."]}}